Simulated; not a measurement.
{"formula": "Ge2TeS2", "space_group": "Cc", "property": "refractive index and optical absorption", "method": {"name": "r²SCAN+rVV10 by independent particles, moved to HSE06's gap, without excitons, local fields, phonons or spin–orbit coupling", "program": "dft", "known_error": "In our tests on 54 crystals with direct gaps over 1.2 eV, it missed the refractive index measured below the gap by 3% on average, while Abbe numbers were about a quarter too high, and absorption near the edge was often only half the measured."}, "notes": ["If p, d or f levels of Te form a band edge, spin–orbit coupling mixes them, which can brighten a weak or forbidden transition, though not one that parity forbids, and can shrink the spread between polarisations.", "The onsets share the error of HSE06's gap. In our tests on 150 semiconductors to which it gave 1 to 4 eV, HSE06 missed the measured gap by 0.3 eV on average, and was up to about 1 eV too narrow in ionic ones.", "Coordinates of k are in the reciprocal axes of the conventional cell.", "The remaining notes are on the crystal's structure and ground state.", "The gap in r²SCAN+rVV10 is typically 20 to 30% too narrow, by our tests."], "caution": "Some of these results are doubtful; see the notes after them.", "structure": {"cell": {"a": 9.668, "b": 14.206, "c": 6.706, "beta": 135.03}, "sites": [["Ge", "4a", 0, 0.0596, 0], ["Ge", "4a", 0.229, 0.2313, 0.1463], ["Te", "4a", 0.3291, 0.4151, -0.0218], ["S", "4a", 0.3203, 0.0742, 0.2941], ["S", "4a", 0.4578, 0.2965, 0.6099]], "relaxed_in": "r²SCAN+rVV10", "starting_structure": "a calculated one from the Alexandria database"}, "values": {"refractive_index_at_long_wavelengths": 2.6, "electronic_permittivity": 6.73, "refractive_index_at_589_nm": 3.04, "refractive_index_at_589_nm_by_polarisation": {"at 63° from c": 2.66, "at 18° from a": 3.02, "along b": 3.4}, "birefringence_at_long_wavelengths": 0.387, "birefringence_at_589_nm": 0.733, "abbe_number": null, "onset_of_direct_absorption_at_1_per_μm_eV": 2.26, "onset_above_band_gap_eV": 0.37, "onset_of_direct_absorption_at_10_per_μm_eV": 2.49, "direct_absorption_at_589_nm_per_μm": 0, "efficiency_of_an_ideal_solar_cell_0.5_μm_thick_by_direct_absorption_percent": 13.8}, "ground_state": {"method": "r²SCAN+rVV10", "program": "dft", "energy_above_hull_meV_per_atom": 159, "magnetic_order": "none"}, "notes_on_the_results": {"notes": ["Every transition is moved up by 0.51 eV, which makes the least direct gap 2.24 eV, as in HSE06. The band gap in HSE06 is 1.90 eV, and without phonons nothing is absorbed between the two.", "The transition across r²SCAN+rVV10's least direct gap, at a point near k = (0.59, 0.34, −0.13), is weak: its Kane energy 2|p|²/m is 0.14 eV, as a mean over polarisations. The first transition at that point whose mean Kane energy is 1 eV or more lies 1.64 eV higher.", "Some polarisation reaches 1 per μm at 2.24 eV, and at 2.42 eV all of them do, a spread of 0.18 eV. The first polarisation lies along b and the last nearly perpendicular to the ab plane, 90° apart.", "Up to 9 eV, the mean ε₂, smoothed, has peaks of 8.8 at 2.9 eV, 7.9 at 5.4 eV and 8.1 at 6.2 eV.", "The mean index rises by 0.6283 from 656 to 486 nm, for an Abbe number of 3.3, which doesn't count, since the crystal absorbs at or near those wavelengths.", "Sunlight (AM1.5G) offers 17.1 mA/cm² above the band gap of 1.90 eV, of which a film 500 nm thick on a mirror, with no reflection at its front, absorbs 9.5 by direct transitions. With only the radiative loss of a perfect absorber with that gap, a film's efficiency would be 13.8%. With so indirect a gap a real film also absorbs with a phonon's help, as silicon does, and could be far more efficient.", "Spin–orbit coupling, which is left out, narrows the least direct gap by 0.06 eV, and may move the onsets by as much."]}, "run_times": {"this_property": ["HSE06 single point with band energies (10 atoms, 48 k-points, bands at 6 k-points): 44 s on 16 vCPUs (AMD EPYC).", "r²SCAN+rVV10 single point with independent-particle optics, 2 runs (10 atoms, 48 k-points): 46 s (1 k-point for the optics, 20 empty bands) and 7.1 min (57 empty bands) on 4 vCPUs (AMD EPYC).", "Together these used 43 vCPU-minutes."]}}